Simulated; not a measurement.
{"material": "amorphous Zn₀.₆Al₀.₄O₁.₂ on GaN", "family": "amorphous insulators on GaN and silicon carbide", "design": {"channel": "GaN", "host": "Zn", "guest": "Al", "share": 0.4, "nitrogen": 0}, "what": "one cell of amorphous Zn₀.₆Al₀.₄O₁.₂", "formula": "Al24Zn36O72", "method": "Quenched from the melt with the learned potential PET-MAD, which also gave the vibrations, and relaxed with its cell in r²SCAN (our DFT code). The gap with vibrations is from one snapshot, so its difference from the gap at rest is noisy. A gap is at Γ. It passes over one filled level for every 20 anions, and up to as many empty ones that are spread over fewer than ten atoms. The optical permittivity is from r²SCAN in VASP.", "check_against_measurements": {"summary": "Barriers for holes were compared with 18 photoemission values from three groups, mostly of simple oxides on GaN. A change of insulator within one group's values was 0.63 eV off, against 1.03 eV for predicting no change, but among the metal oxides alone it was hardly better than predicting no change. Barriers for electrons failed the same check (1.6 eV off, no better than no change), and oxynitrides, the interface's own dipole and the other properties are unchecked.", "properties": {"barrier for holes": {"bar": "missed, with an error in a change of 0.63 eV, where 0.5 was allowed and predicting no change gives 1.03", "least_change_taken_as_resolved": "0.65 eV"}}, "failed": {"barrier for electrons": "an error in a change of 1.63 eV, against a bar of 0.50 and 1.60 for predicting no change"}}, "known_limit": "Against 12 measured cases on GaN and SiC, ten of this method's conduction edges were within about 0.8 eV, as often high as low. MgO's was about 3 eV too low, and that of an oxide of Al and Ti 1.5 eV too high. So a change in the barrier for electrons between insulators was no better than predicting none.", "caveats": ["By our own rule, a cell is partly crystallised if its cations' strongest Bragg peak is over half a perfect crystal's. Glassy ones have 0.15 to 0.4 of it, and some lie between.", "The hybrid's gaps of these glasses can miss those of real films by about 2 eV either way. Silica's is 9.9 eV against a measured 8.9 (Afanas'ev and Stesmans, 2000), and MgO's barriers on GaN are 2.3 eV for holes and 0.1 for electrons, against a measured 1.2 and 2.8 (Supardan and colleagues, 2019)."], "quench_ps": 15.3, "partly_crystallised": false, "density_g_cm3": 4.188, "optical_permittivity_zz": 3.178, "gap_ev": {"r2scan": 2.321, "hse06": 3.52, "dielectric_dependent_pbe0": 4.893, "dielectric_dependent_pbe0_with_vibrations": 4.657}, "cations": {"Al": {"anions_around": 4.208, "median_bond_angstrom": 1.768}, "Zn": {"anions_around": 3.944, "median_bond_angstrom": 1.974}}, "largest_force_left_ev_angstrom": 0.034, "structure_from_learned_potential": {"lattice_angstrom": [[11.842, 0.0, 0.0], [0.0, 11.842, 0.0], [0.0, 0.0, 11.842]], "sites_fractional": [["O", 0.1453, 0.6898, 0.3984], ["O", 0.9306, 0.2783, 0.3493], ["O", 0.0831, 0.9011, 0.4149], ["Al", 0.5446, 0.8405, 0.401], ["Al", 0.356, 0.7917, 0.6618], ["Zn", 0.0904, 0.2474, 0.0236], ["O", 0.7379, 0.6305, 0.294], ["O", 0.6545, 0.0107, 0.6246], ["Al", 0.7423, 0.9211, 0.5423], ["O", 0.7101, 0.715, 0.0636], ["Al", 0.9241, 0.7521, 0.6063], ["Zn", 0.2122, 0.5446, 0.3793], ["O", 0.4088, 0.113, 0.5945], ["Al", 0.1255, 0.8118, 0.7627], ["Zn", 0.8771, 0.0687, 0.1618], ["O", 0.4712, 0.6959, 0.9645], ["Zn", 0.9944, 0.2024, 0.7382], ["Zn", 0.4913, 0.163, 0.1319], ["O", 0.4789, 0.0329, 0.2227], ["Al", 0.5866, 0.2625, 0.3329], ["Zn", 0.3529, 0.3548, 0.4389], ["Zn", 0.2172, 0.9874, 0.9346], ["O", 0.9454, 0.7821, 0.2306], ["Zn", 0.9445, 0.4363, 0.4215], ["O", 0.036, 0.4384, 0.5614], ["O", 0.4833, 0.4643, 0.7043], ["Al", 0.3563, 0.7743, 0.0141], ["O", 0.9078, 0.6306, 0.6967], ["O", 0.5146, 0.0774, 0.8246], ["O", 0.6858, 0.1499, 0.3243], ["O", 0.6475, 0.3884, 0.3864], ["O", 0.1109, 0.2003, 0.4664], ["O", 0.8801, 0.3952, 0.7427], ["O", 0.8913, 0.7289, 0.4641], ["O", 0.452, 0.2444, 0.3892], ["Zn", 0.5596, 0.4401, 0.8366], ["O", 0.762, 0.4303, 0.1385], ["Zn", 0.6874, 0.9793, 0.999], ["Zn", 0.8567, 0.8247, 0.0918], ["Zn", 0.6994, 0.2726, 0.1134], ["Zn", 0.7449, 0.8308, 0.7896], ["O", 0.3624, 0.9114, 0.9438], ["Al", 0.9308, 0.6614, 0.8491], ["Zn", 0.9653, 0.4026, 0.8901], ["O", 0.6302, 0.1352, 0.0258], ["O", 0.6601, 0.6926, 0.7904], ["O", 0.2418, 0.5021, 0.7504], ["O", 0.3539, 0.2123, 0.0664], ["O", 0.9715, 0.4932, 0.2739], ["Al", 0.5882, 0.1836, 0.891], ["O", 0.9669, 0.949, 0.0557], ["Zn", 0.9533, 0.9344, 0.8947], ["Zn", 0.1175, 0.7847, 0.2685], ["O", 0.2681, 0.0743, 0.3104], ["Zn", 0.7688, 0.5389, 0.0209], ["Zn", 0.567, 0.6147, 0.6903], ["O", 0.1158, 0.2748, 0.19], ["O", 0.6232, 0.54, 0.9475], ["Zn", 0.7577, 0.0674, 0.7327], ["O", 0.8083, 0.0163, 0.8782], ["O", 0.2941, 0.3467, 0.5984], ["Al", 0.4807, 0.9364, 0.8507], ["O", 0.2657, 0.7734, 0.7752], ["O", 0.8659, 0.787, 0.8979], ["Al", 0.5041, 0.0028, 0.609], ["O", 0.3115, 0.2802, 0.8351], ["O", 0.6066, 0.8709, 0.9076], ["O", 0.6154, 0.8369, 0.2707], ["Zn", 0.7361, 0.6697, 0.4592], ["Al", 0.6512, 0.7123, 0.2023], ["O", 0.7585, 0.9604, 0.1428], ["O", 0.3622, 0.4514, 0.0138], ["Al", 0.615, 0.7075, 0.9332], ["Zn", 0.3974, 0.0921, 0.4159], ["O", 0.0701, 0.6988, 0.8401], ["Zn", 0.4671, 0.6189, 0.485], ["O", 0.0665, 0.7928, 0.6243], ["Zn", 0.9242, 0.8788, 0.3685], ["O", 0.9752, 0.2309, 0.9007], ["Zn", 0.4883, 0.544, 0.0437], ["O", 0.9016, 0.5448, 0.9337], ["Al", 0.3783, 0.3136, 0.9647], ["Al", 0.0857, 0.2772, 0.3356], ["Al", 0.1444, 0.3269, 0.554], ["O", 0.2829, 0.8413, 0.5477], ["O", 0.5636, 0.3034, 0.191], ["O", 0.6547, 0.81, 0.4965], ["O", 0.5205, 0.3092, 0.9211], ["Zn", 0.9084, 0.6372, 0.2896], ["O", 0.2987, 0.5768, 0.2407], ["O", 0.3867, 0.7932, 0.1591], ["O", 0.8298, 0.8609, 0.6512], ["Al", 0.6822, 0.4392, 0.5204], ["Zn", 0.8347, 0.1689, 0.9456], ["O", 0.4591, 0.8931, 0.7066], ["Al", 0.3499, 0.4961, 0.643], ["Zn", 0.9031, 0.3611, 0.1984], ["O", 0.8245, 0.9876, 0.4373], ["O", 0.5367, 0.6075, 0.1952], ["Zn", 0.2488, 0.173, 0.1796], ["Zn", 0.125, 0.0529, 0.393], ["O", 0.3477, 0.5134, 0.4865], ["Zn", 0.2213, 0.6254, 0.8531], ["O", 0.1012, 0.9436, 0.8276], ["O", 0.6734, 0.3405, 0.6245], ["O", 0.1552, 0.0888, 0.0475], ["O", 0.4935, 0.9633, 0.4621], ["O", 0.1209, 0.2849, 0.7013], ["O", 0.4461, 0.7321, 0.3774], ["O", 0.2443, 0.6773, 0.0041], ["O", 0.8598, 0.1731, 0.6595], ["Al", 0.9186, 0.4917, 0.6371], ["Al", 0.1541, 0.8016, 0.4986], ["Al", 0.7786, 0.291, 0.7075], ["O", 0.0103, 0.0536, 0.2558], ["Zn", 0.6378, 0.0041, 0.2497], ["O", 0.6182, 0.5745, 0.5318], ["O", 0.1256, 0.3905, 0.9326], ["Zn", 0.8382, 0.1448, 0.3894], ["O", 0.1777, 0.383, 0.3987], ["O", 0.8552, 0.2206, 0.1053], ["O", 0.4116, 0.6559, 0.6412], ["O", 0.7173, 0.2269, 0.8292], ["O", 0.8237, 0.4913, 0.5204], ["Al", 0.0817, 0.9923, 0.138], ["Al", 0.4074, 0.6762, 0.2459], ["O", 0.1837, 0.8916, 0.17], ["Zn", 0.6569, 0.4832, 0.2542], ["Al", 0.196, 0.3681, 0.8023], ["Zn", 0.3406, 0.9448, 0.2141], ["Zn", 0.2538, 0.5422, 0.0905], ["Zn", 0.362, 0.2225, 0.6919]]}, "structure_after_r2scan": {"lattice_angstrom": [[12.153, -0.188, -0.129], [-0.188, 11.736, -0.398], [-0.129, -0.398, 11.565]], "sites_fractional": [["O", 0.1301, 0.6805, 0.3826], ["O", 0.9248, 0.2711, 0.3496], ["O", 0.0772, 0.8991, 0.4122], ["Al", 0.5419, 0.8363, 0.4041], ["Al", 0.3479, 0.7918, 0.6499], ["Zn", 0.1004, 0.2464, 0.0255], ["O", 0.7269, 0.6232, 0.2901], ["O", 0.6607, 0.015, 0.6274], ["Al", 0.7428, 0.9215, 0.544], ["O", 0.7075, 0.7142, 0.064], ["Al", 0.9176, 0.751, 0.6081], ["Zn", 0.2013, 0.5335, 0.3608], ["O", 0.4207, 0.1189, 0.6006], ["Al", 0.1217, 0.8144, 0.7597], ["Zn", 0.8893, 0.0741, 0.1778], ["O", 0.4784, 0.6988, 0.9565], ["Zn", 0.9876, 0.2257, 0.7311], ["Zn", 0.493, 0.1533, 0.1303], ["O", 0.4818, 0.0303, 0.2247], ["Al", 0.5829, 0.2604, 0.3424], ["Zn", 0.3327, 0.3438, 0.4221], ["Zn", 0.232, 0.9824, 0.934], ["O", 0.9382, 0.7776, 0.2283], ["Zn", 0.9476, 0.4323, 0.4233], ["O", 0.0359, 0.443, 0.5671], ["O", 0.4708, 0.4667, 0.6959], ["Al", 0.3662, 0.7721, 0.0132], ["O", 0.9044, 0.6358, 0.7027], ["O", 0.5277, 0.0651, 0.8064], ["O", 0.6773, 0.1485, 0.3483], ["O", 0.6458, 0.389, 0.3983], ["O", 0.1014, 0.1926, 0.4716], ["O", 0.8921, 0.4002, 0.7551], ["O", 0.8804, 0.7229, 0.4623], ["O", 0.4477, 0.2463, 0.3878], ["Zn", 0.5749, 0.4217, 0.8034], ["O", 0.754, 0.4266, 0.128], ["Zn", 0.6999, 0.9857, 0.0046], ["Zn", 0.8542, 0.8266, 0.0928], ["Zn", 0.698, 0.2669, 0.1094], ["Zn", 0.7487, 0.8331, 0.7933], ["O", 0.374, 0.9101, 0.946], ["Al", 0.9333, 0.6691, 0.859], ["Zn", 0.9803, 0.4206, 0.9105], ["O", 0.6252, 0.1325, 0.0208], ["O", 0.6634, 0.6934, 0.785], ["O", 0.2417, 0.5044, 0.7453], ["O", 0.3648, 0.2082, 0.0616], ["O", 0.9613, 0.4936, 0.2765], ["Al", 0.5946, 0.1793, 0.8829], ["O", 0.9693, 0.9591, 0.0699], ["Zn", 0.9622, 0.9412, 0.9034], ["Zn", 0.1077, 0.7786, 0.2553], ["O", 0.2751, 0.0781, 0.3138], ["Zn", 0.7636, 0.5376, 0.0146], ["Zn", 0.5487, 0.6213, 0.6963], ["O", 0.1298, 0.2768, 0.1872], ["O", 0.6242, 0.5366, 0.9298], ["Zn", 0.7715, 0.0709, 0.7346], ["O", 0.8198, 0.0204, 0.8806], ["O", 0.2865, 0.3437, 0.5893], ["Al", 0.489, 0.9281, 0.8506], ["O", 0.2587, 0.7813, 0.7651], ["O", 0.8676, 0.7945, 0.9082], ["Al", 0.5111, 0.0097, 0.6275], ["O", 0.302, 0.2767, 0.8343], ["O", 0.614, 0.8733, 0.9093], ["O", 0.613, 0.835, 0.2728], ["Zn", 0.7239, 0.6686, 0.4575], ["Al", 0.644, 0.7056, 0.2008], ["O", 0.7643, 0.9684, 0.1537], ["O", 0.3685, 0.4451, 0.0069], ["Al", 0.6196, 0.7062, 0.93], ["Zn", 0.4102, 0.0897, 0.4215], ["O", 0.0699, 0.7063, 0.8433], ["Zn", 0.4674, 0.6026, 0.4777], ["O", 0.0591, 0.7897, 0.619], ["Zn", 0.9197, 0.875, 0.3738], ["O", 0.9851, 0.2469, 0.9061], ["Zn", 0.4905, 0.5427, 0.0211], ["O", 0.9057, 0.5582, 0.9488], ["Al", 0.3877, 0.3061, 0.958], ["Al", 0.0723, 0.2438, 0.3256], ["Al", 0.1384, 0.329, 0.5513], ["O", 0.2718, 0.8377, 0.5373], ["O", 0.5708, 0.2997, 0.1976], ["O", 0.6522, 0.8094, 0.4983], ["O", 0.5205, 0.3011, 0.8991], ["Zn", 0.8958, 0.6355, 0.2937], ["O", 0.2877, 0.5699, 0.2252], ["O", 0.3866, 0.7911, 0.1643], ["O", 0.8307, 0.8647, 0.6541], ["Al", 0.6817, 0.4462, 0.5364], ["Zn", 0.8506, 0.1765, 0.9491], ["O", 0.4587, 0.8853, 0.7016], ["Al", 0.3427, 0.4958, 0.6328], ["Zn", 0.8904, 0.3639, 0.1995], ["O", 0.825, 0.9869, 0.4414], ["O", 0.5284, 0.6028, 0.1853], ["Zn", 0.2622, 0.1811, 0.1815], ["Zn", 0.1427, 0.0458, 0.405], ["O", 0.339, 0.5069, 0.4719], ["Zn", 0.22, 0.6366, 0.8421], ["O", 0.103, 0.9479, 0.8319], ["O", 0.6714, 0.37, 0.6623], ["O", 0.1672, 0.0867, 0.0467], ["O", 0.4943, 0.9604, 0.4709], ["O", 0.1187, 0.296, 0.7036], ["O", 0.4486, 0.7202, 0.3774], ["O", 0.2557, 0.6739, 0.9981], ["O", 0.852, 0.1866, 0.6509], ["Al", 0.9222, 0.4924, 0.6449], ["Al", 0.1427, 0.795, 0.4902], ["Al", 0.7809, 0.3025, 0.7205], ["O", 0.0364, 0.087, 0.2603], ["Zn", 0.6375, 0.001, 0.2576], ["O", 0.6161, 0.5779, 0.5385], ["O", 0.1393, 0.4148, 0.9462], ["Zn", 0.8273, 0.1507, 0.4116], ["O", 0.1634, 0.3716, 0.3954], ["O", 0.8522, 0.2173, 0.1127], ["O", 0.4014, 0.6548, 0.6344], ["O", 0.7268, 0.2286, 0.8375], ["O", 0.8242, 0.477, 0.5306], ["Al", 0.0936, 0.0013, 0.1419], ["Al", 0.4004, 0.6664, 0.239], ["O", 0.1801, 0.8912, 0.1717], ["Zn", 0.6447, 0.4693, 0.2497], ["Al", 0.2012, 0.3771, 0.8091], ["Zn", 0.3396, 0.9428, 0.2198], ["Zn", 0.2419, 0.5244, 0.0649], ["Zn", 0.3558, 0.2327, 0.6841]]}, "run_times": ["r²SCAN and HSE06 on the channel's crystal in our DFT code (4 atoms): 11 s on 16 vCPUs (Intel Xeon).", "melt, quench and vibrations of the glass with PET-MAD, 6 runs (132 atoms): 1,769 to 4,527 s each on 4 vCPUs (AMD EPYC, Intel Xeon).", "r²SCAN relaxation of the glass in our DFT code, 6 runs (132 atoms): 262 to 813 s each on 16 vCPUs (Intel Xeon).", "levels of the glass in our DFT code, once with HSE06 and twice with dielectric-dependent PBE0, 6 runs (132 atoms): 365 to 1,210 s each on 16 vCPUs (AMD EPYC, Intel Xeon).", "melt and quench of the insulator on the channel with PET-MAD, 10 runs (320 atoms): 1,174 to 2,878 s each on 16 vCPUs (AMD EPYC, Intel Xeon).", "r²SCAN relaxation of the stack in our DFT code, 10 runs (410 atoms): 334 to 1,357 s each on 16 vCPUs (Intel Xeon)."]}